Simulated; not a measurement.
{"formula": "CoV5(PO4)6", "space_group": "P1", "property": "band gap and magnetic moments under pressure", "method": {"name": "r²SCAN+U (U = 2.3 eV on Co and 1 eV on V), from cells of slightly less and more volume with the shape and atoms relaxed, at 0 K", "program": "dft", "known_error": "In our tests of r²SCAN on nine mostly stiff crystals without moments, the gap's dE/d ln V was on average 1.0 eV from the measured one and its dE/dP 7 meV per GPa, though a soft crystal's error per GPa can be many times that, and those tests say nothing of a magnet's slopes."}, "notes": ["The remaining notes are on the crystal's structure and ground state.", "In our tests on oxides, the gap in r²SCAN with a U missed measured ones by 0.5 eV on average, and was about as often too wide as too narrow.", "r²SCAN+U can choose the wrong magnetic order, or give one to a crystal that really has none.", "With a U, an order of the d orbitals can distort a crystal far more than it really does."], "caution": "The crystal's structure or ground state is in some doubt; see the notes after the results.", "values": {"gap_slope_with_pressure_meV_per_GPa": null, "gap_slope_with_log_volume_eV": null, "least_direct_gap_slope_with_log_volume_eV": null, "log_moment_slope_with_log_volume": null, "hydrostatic_bulk_modulus_GPa": null}, "structure": {"cell": {"a": 8.336, "b": 8.357, "c": 8.422, "alpha": 61.25, "beta": 61.32, "gamma": 61.62}, "sites": [["Co", "1a", 0, 0, 0], ["V", "1a", 0.1456, 0.1394, 0.1413], ["V", "1a", 0.2898, 0.2799, 0.2832], ["V", "1a", 0.5006, 0.4972, 0.4974], ["V", "1a", 0.6451, 0.638, 0.6404], ["V", "1a", 0.7911, 0.7834, 0.7855], ["P", "1a", 0.1003, 0.3925, 0.6862], ["P", "1a", 0.1924, 0.8915, 0.5978], ["P", "1a", 0.3975, 0.6855, 0.0994], ["P", "1a", 0.5997, 0.1846, 0.891], ["P", "1a", 0.6911, 0.0972, 0.395], ["P", "1a", 0.8975, 0.5938, 0.1853], ["O", "1a", 0.0317, 0.8204, 0.6422], ["O", "1a", 0.054, 0.3902, 0.1965], ["O", "1a", 0.0969, 0.2406, 0.8847], ["O", "1a", 0.1377, 0.326, 0.5315], ["O", "1a", 0.1661, 0.9543, 0.7483], ["O", "1a", 0.2014, 0.0494, 0.3962], ["O", "1a", 0.2441, 0.8851, 0.0961], ["O", "1a", 0.2579, 0.4749, 0.6309], ["O", "1a", 0.3286, 0.5292, 0.1368], ["O", "1a", 0.3939, 0.7315, 0.5682], ["O", "1a", 0.3962, 0.1916, 0.048], ["O", "1a", 0.4782, 0.6307, 0.2551], ["O", "1a", 0.5379, 0.1341, 0.3234], ["O", "1a", 0.5557, 0.7049, 0.8988], ["O", "1a", 0.572, 0.3861, 0.7315], ["O", "1a", 0.6346, 0.2537, 0.4751], ["O", "1a", 0.6479, 0.0238, 0.8214], ["O", "1a", 0.7114, 0.8952, 0.5515], ["O", "1a", 0.7369, 0.5667, 0.3862], ["O", "1a", 0.7481, 0.1604, 0.9576], ["O", "1a", 0.8283, 0.6384, 0.0257], ["O", "1a", 0.8911, 0.0968, 0.2407], ["O", "1a", 0.8981, 0.5522, 0.7058], ["O", "1a", 0.9645, 0.7441, 0.1577]], "relaxed_in": "r²SCAN+U (U = 2.3 eV on Co and 1 eV on V)", "starting_structure": "a calculated one from the Materials Project"}, "ground_state": {"method": "r²SCAN+U", "program": "dft", "energy_above_hull_meV_per_atom": 63, "band_gap_eV": 0.23, "magnetic_order": "ferrimagnetic"}, "notes_on_the_results": {"notes": ["Under pressure the cell has a strain that costs next to nothing, so no slope is given.", "The remaining notes are on the crystal's structure and ground state.", "The crystal's structure is within 0.1 Å of space group R3.", "The crystal's relaxation began in space group R3 with 36 atoms in the primitive cell, and didn't keep that symmetry."]}, "run_times": {"this_property": ["r²SCAN+U relaxation in a fixed cell, 7 runs (36 atoms, 5×5×5 k-mesh, spin-polarised): from 2.9 min (1 step) to 17 min (10 steps) on 16 vCPUs (AMD EPYC), summing to 87 min."]}}